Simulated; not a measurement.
{"material": "amorphous Ti₀.₇Mg₀.₃O₁.₇ on In₂AsP", "family": "amorphous insulators on silicon, germanium and other cubic channels", "design": {"channel": "In2AsP", "host": "Ti", "guest": "Mg", "share": 0.3, "nitrogen": 0}, "what": "one periodic stack of amorphous Ti₀.₇Mg₀.₃O₁.₇ and In₂AsP(001), with two interfaces", "formula": "In48Mg17Ti40As20O109P20", "method": "A stack is periodic, with two abrupt interfaces on In₂AsP(001), and has no native oxide, interlayer, hydrogen or fixed charge. Both of the channel's faces end in In. The insulator has just enough extra anions to take the electrons of the faces' cut bonds. The channel is an unstrained, ordered cell of eight atoms, and not a random alloy. The insulator was melted and quenched between the faces by the learned potential PET-MAD, with every mass set to 25 u, under restraints that keep the channel whole, its back bonds free of anions, the anions apart and the film unpolarised. Then r²SCAN relaxed it for up to about eight steps at one k-point, with the channel's inner planes held, and lined up the two sides by the potentials at their atoms. The insulator's edges are medians over 6 cells of the glass alone, which PET-MAD quenched and r²SCAN relaxed. They are from PBE0 with 1/ε∞ of exact exchange, in one snapshot of PET-MAD's zero-point and 300 K vibrations. The channel's edges are HSE06's at r²SCAN's lattice, with the valence edge raised as spin–orbit coupling raises r²SCAN's. The code is our DFT code, but for the channel's lattice and spin–orbit shift and the glass's ε∞, which are VASP's.", "check_against_measurements": {"summary": "This method failed its check, against internal photoemission from one group on 12 channels and photoemission from seven groups on silicon. Between channels, a change in the insulator's conduction edge over the channel's valence edge was 0.68 eV off (root mean square), where 0.5 was allowed and predicting no change gives 0.70. A change of insulator was 0.69 eV off for electrons, against 0.64, and 0.87 for holes, against 0.92. Without silica, both were about twice as far off as predicting no change. Against internal photoemission, the conduction edges of insulators other than silica lay 0.5 eV too low on silicon, on average, and 0.5 eV too high on germanium. Barriers for holes were 0.7 eV too high on average, and Al₂O₃'s and HfO₂'s on silicon 0.9 to 2.3 eV too high. Nine of the alloy channels weren't compared, SiGe among them. The channel's gap, which the barrier for electrons subtracts, is unchecked, as are the density, the permittivity and the bonds.", "properties": {}}, "caveats": ["The potential feels no long-range field, and it sets where the ions near the interface end up, and so the interface's dipole. Melting eight pairs again in r²SCAN moved their mean barriers by up to 0.7 eV, and the standard errors leave that out.", "A stack has a gap if r²SCAN gives it over 0.3 eV at its one k-point. The others are averaged in, and the mean is unsound if they are the majority.", "By our own rule, a cell is partly crystallised if its cations' strongest Bragg peak is over half a perfect crystal's. Glassy ones have 0.15 to 0.4 of it, and some lie between.", "The hybrid's gaps of these glasses can miss those of real films by about 2 eV either way. Silica's is 9.9 eV against a measured 8.9 (Afanas'ev and Stesmans, 2000)."], "this_stack": {"electron_barrier_ev": 2.043, "hole_barrier_ev": 2.202, "r2scan_gap_at_one_k_point_ev": 1.439}, "mean_of_all_stacks": {"electron_barrier_ev": 2.041, "hole_barrier_ev": 2.195, "percent_with_a_gap": 100.0}, "partly_crystallised": false, "strongest_bragg_peak_of_the_cations": 0.201, "mean_atom_of_the_channel_faces": {"bonds_to_insulator_anions": 2.312, "bonds_to_insulator_cations": 0.375, "bonds_along_the_face": 0.0, "share_with_under_four_bonds": 0.062}, "largest_force_left_ev_angstrom": 0.111, "quench_ps": 14.4, "structure_from_learned_potential": {"lattice_angstrom": [[12.012, 0.0, 0.0], [0.0, 12.012, 0.0], [0.0, 0.0, 31.839]], "sites_fractional": [["In", 0.0068, 0.9813, 0.4752], ["In", 0.269, 0.2903, 0.477], ["In", 0.0066, 0.5032, 0.4586], ["In", 0.2168, 0.715, 0.4916], ["In", 0.5327, 0.0548, 0.4797], ["In", 0.7789, 0.2619, 0.4704], ["In", 0.5114, 0.4979, 0.4599], ["In", 0.7632, 0.8063, 0.467], ["P", 0.1361, 0.3753, 0.4206], ["As", 0.3798, 0.1412, 0.4293], ["P", 0.1416, 0.868, 0.4305], ["As", 0.3678, 0.6384, 0.4283], ["P", 0.641, 0.3701, 0.4211], ["As", 0.8916, 0.1194, 0.4258], ["P", 0.6184, 0.9044, 0.4258], ["As", 0.8659, 0.6422, 0.4227], ["In", 0.0092, 0.2506, 0.3765], ["In", 0.2521, 0.003, 0.3813], ["In", 0.0118, 0.7571, 0.3788], ["In", 0.2543, 0.5096, 0.3766], ["In", 0.5074, 0.2512, 0.3771], ["In", 0.7519, 0.0078, 0.3765], ["In", 0.5042, 0.7563, 0.3797], ["In", 0.7497, 0.5064, 0.3761], ["P", 0.125, 0.125, 0.3301], ["As", 0.375, 0.375, 0.3301], ["P", 0.125, 0.625, 0.3301], ["As", 0.375, 0.875, 0.3301], ["P", 0.625, 0.125, 0.3301], ["As", 0.875, 0.375, 0.3301], ["P", 0.625, 0.625, 0.3301], ["As", 0.875, 0.875, 0.3301], ["In", 0.004, 0.0, 0.2829], ["In", 0.246, 0.25, 0.2829], ["In", 0.004, 0.5, 0.2829], ["In", 0.246, 0.75, 0.2829], ["In", 0.504, 0.0, 0.2829], ["In", 0.746, 0.25, 0.2829], ["In", 0.504, 0.5, 0.2829], ["In", 0.746, 0.75, 0.2829], ["P", 0.125, 0.375, 0.2358], ["As", 0.375, 0.125, 0.2358], ["P", 0.125, 0.875, 0.2358], ["As", 0.375, 0.625, 0.2358], ["P", 0.625, 0.375, 0.2358], ["As", 0.875, 0.125, 0.2358], ["P", 0.625, 0.875, 0.2358], ["As", 0.875, 0.625, 0.2358], ["In", 0.004, 0.25, 0.1886], ["In", 0.246, 0.0, 0.1886], ["In", 0.004, 0.75, 0.1886], ["In", 0.246, 0.5, 0.1886], ["In", 0.504, 0.25, 0.1886], ["In", 0.746, 0.0, 0.1886], ["In", 0.504, 0.75, 0.1886], ["In", 0.746, 0.5, 0.1886], ["P", 0.125, 0.125, 0.1415], ["As", 0.375, 0.375, 0.1415], ["P", 0.125, 0.625, 0.1415], ["As", 0.375, 0.875, 0.1415], ["P", 0.625, 0.125, 0.1415], ["As", 0.875, 0.375, 0.1415], ["P", 0.625, 0.625, 0.1415], ["As", 0.875, 0.875, 0.1415], ["In", 0.0073, 0.999, 0.0961], ["In", 0.2461, 0.246, 0.0939], ["In", 0.0029, 0.5067, 0.0947], ["In", 0.252, 0.7426, 0.0947], ["In", 0.503, 0.0011, 0.0912], ["In", 0.7428, 0.2461, 0.0938], ["In", 0.4988, 0.5042, 0.0941], ["In", 0.7473, 0.7512, 0.0944], ["P", 0.1315, 0.3851, 0.0466], ["As", 0.3605, 0.1182, 0.0418], ["P", 0.1287, 0.8722, 0.0521], ["As", 0.3941, 0.6448, 0.0428], ["P", 0.6046, 0.3615, 0.0491], ["As", 0.8797, 0.1208, 0.0479], ["P", 0.6415, 0.8846, 0.0459], ["As", 0.8787, 0.6314, 0.0468], ["In", 0.9771, 0.2844, 0.0095], ["In", 0.245, 0.9688, 0.9929], ["In", 0.9986, 0.7763, 0.9997], ["In", 0.285, 0.4891, 0.006], ["In", 0.4627, 0.2708, 0.9962], ["In", 0.767, 0.001, 0.9928], ["In", 0.5676, 0.7535, 0.9897], ["In", 0.7359, 0.4945, 0.013], ["O", 0.9596, 0.01, 0.6039], ["Mg", 0.4497, 0.6645, 0.5799], ["Ti", 0.9985, 0.7433, 0.6318], ["O", 0.1871, 0.246, 0.8973], ["O", 0.7598, 0.4407, 0.9158], ["O", 0.0704, 0.2186, 0.7413], ["Mg", 0.9502, 0.9611, 0.6685], ["O", 0.4519, 0.6076, 0.6393], ["O", 0.0549, 0.0409, 0.5357], ["O", 0.4797, 0.1555, 0.7835], ["O", 0.1013, 0.6614, 0.8722], ["O", 0.7604, 0.8783, 0.8691], ["O", 0.7985, 0.0195, 0.6673], ["Ti", 0.0889, 0.9229, 0.5747], ["Ti", 0.1871, 0.6077, 0.6741], ["Ti", 0.0282, 0.9573, 0.8612], ["Mg", 0.7972, 0.8928, 0.5715], ["Ti", 0.307, 0.5313, 0.7994], ["O", 0.2585, 0.447, 0.5983], ["Ti", 0.7544, 0.253, 0.6518], ["Ti", 0.7743, 0.835, 0.8059], ["O", 0.0615, 0.6632, 0.953], ["O", 0.2604, 0.2652, 0.8086], ["Ti", 0.6616, 0.9832, 0.6651], ["O", 0.2995, 0.4956, 0.68], ["O", 0.7028, 0.7978, 0.531], ["Mg", 0.3308, 0.7767, 0.7616], ["Ti", 0.7018, 0.3363, 0.7802], ["O", 0.6875, 0.7351, 0.7601], ["Ti", 0.262, 0.9816, 0.8055], ["O", 0.5232, 0.0321, 0.6297], ["O", 0.6753, 0.8451, 0.6952], ["O", 0.4722, 0.7632, 0.7235], ["O", 0.1178, 0.0486, 0.817], ["Mg", 0.9926, 0.5717, 0.9041], ["O", 0.8477, 0.6497, 0.9151], ["Ti", 0.8052, 0.5708, 0.7929], ["O", 0.4387, 0.8242, 0.5995], ["O", 0.1629, 0.8702, 0.8611], ["O", 0.013, 0.4457, 0.7271], ["O", 0.6621, 0.2669, 0.9], ["O", 0.9622, 0.4078, 0.5772], ["O", 0.861, 0.2691, 0.6913], ["Ti", 0.9534, 0.3109, 0.733], ["O", 0.9327, 0.9283, 0.8174], ["Mg", 0.4073, 0.4239, 0.9], ["O", 0.9734, 0.2568, 0.9454], ["Mg", 0.1787, 0.3764, 0.8502], ["O", 0.4926, 0.9816, 0.5353], ["O", 0.6119, 0.5963, 0.4968], ["O", 0.1174, 0.8804, 0.9598], ["O", 0.3027, 0.0061, 0.9321], ["Ti", 0.9271, 0.3718, 0.8371], ["Ti", 0.856, 0.4399, 0.5425], ["O", 0.1019, 0.2142, 0.5869], ["Mg", 0.9698, 0.7215, 0.5282], ["Ti", 0.3863, 0.4647, 0.6302], ["Ti", 0.0374, 0.5722, 0.7603], ["O", 0.9432, 0.5187, 0.809], ["Ti", 0.1589, 0.735, 0.8277], ["O", 0.7242, 0.3716, 0.5517], ["O", 0.6414, 0.1612, 0.6765], ["O", 0.0389, 0.7193, 0.7907], ["O", 0.5586, 0.002, 0.7213], ["Ti", 0.1272, 0.771, 0.9186], ["O", 0.6638, 0.7692, 0.9274], ["O", 0.1881, 0.8547, 0.7806], ["O", 0.4683, 0.3502, 0.6516], ["O", 0.4331, 0.1766, 0.6996], ["Ti", 0.8327, 0.7956, 0.9155], ["O", 0.1238, 0.8138, 0.5384], ["Mg", 0.6282, 0.72, 0.6399], ["O", 0.7659, 0.44, 0.8318], ["Mg", 0.4449, 0.376, 0.7171], ["O", 0.4183, 0.2759, 0.8686], ["Ti", 0.3252, 0.475, 0.5414], ["Ti", 0.7127, 0.1735, 0.5587], ["O", 0.4848, 0.8575, 0.8777], ["O", 0.6433, 0.9823, 0.9448], ["O", 0.8733, 0.2731, 0.877], ["O", 0.4349, 0.8475, 0.9662], ["O", 0.7462, 0.1632, 0.9568], ["Mg", 0.6713, 0.4862, 0.6972], ["O", 0.861, 0.8411, 0.756], ["O", 0.072, 0.6229, 0.4975], ["O", 0.7225, 0.6358, 0.6786], ["O", 0.0277, 0.9566, 0.7232], ["O", 0.3464, 0.0342, 0.8479], ["Ti", 0.6929, 0.6482, 0.5384], ["O", 0.2811, 0.72, 0.6683], ["O", 0.3549, 0.182, 0.6098], ["O", 0.2598, 0.0853, 0.7612], ["Mg", 0.2908, 0.8684, 0.6369], ["O", 0.1962, 0.4043, 0.5231], ["O", 0.6173, 0.6363, 0.5866], ["O", 0.8326, 0.2013, 0.6059], ["O", 0.5878, 0.3363, 0.8199], ["O", 0.2773, 0.7519, 0.9183], ["Ti", 0.7976, 0.7292, 0.7128], ["Ti", 0.6529, 0.3985, 0.8712], ["Ti", 0.2388, 0.1363, 0.576], ["O", 0.0792, 0.6146, 0.6326], ["O", 0.7049, 0.1762, 0.7704], ["O", 0.8651, 0.1738, 0.5307], ["O", 0.3004, 0.6877, 0.8179], ["O", 0.1056, 0.6501, 0.7182], ["O", 0.397, 0.4076, 0.777], ["Ti", 0.0149, 0.8774, 0.7674], ["O", 0.5917, 0.0508, 0.873], ["Ti", 0.5861, 0.8484, 0.7441], ["O", 0.3289, 0.9611, 0.6866], ["Ti", 0.809, 0.2985, 0.9327], ["Mg", 0.6075, 0.3995, 0.5941], ["O", 0.8418, 0.5974, 0.5376], ["O", 0.9736, 0.8427, 0.8964], ["Ti", 0.3698, 0.8715, 0.9168], ["O", 0.7032, 0.3925, 0.6471], ["Ti", 0.623, 0.8997, 0.8954], ["O", 0.0143, 0.0787, 0.8929], ["Mg", 0.5027, 0.0104, 0.8211], ["O", 0.6024, 0.2296, 0.5993], ["O", 0.9041, 0.7901, 0.6735], ["O", 0.6664, 0.8709, 0.6166], ["Ti", 0.9609, 0.1442, 0.5745], ["Ti", 0.0396, 0.2279, 0.8942], ["O", 0.1019, 0.8533, 0.6323], ["O", 0.3266, 0.6281, 0.5363], ["Mg", 0.1172, 0.3811, 0.5768], ["O", 0.7029, 0.0306, 0.5674], ["O", 0.2741, 0.1701, 0.525], ["O", 0.5177, 0.5251, 0.7109], ["O", 0.87, 0.314, 0.7816], ["O", 0.8919, 0.3932, 0.4884], ["O", 0.8813, 0.6241, 0.7442], ["O", 0.4594, 0.4689, 0.5762], ["Ti", 0.5384, 0.933, 0.5851], ["O", 0.5573, 0.4985, 0.8907], ["O", 0.4813, 0.1712, 0.9434], ["Ti", 0.4236, 0.2824, 0.8121], ["O", 0.857, 0.8572, 0.9699], ["O", 0.0282, 0.4242, 0.8787], ["O", 0.6483, 0.1756, 0.5036], ["O", 0.6293, 0.5948, 0.9794], ["O", 0.0497, 0.2681, 0.8283], ["O", 0.3283, 0.6145, 0.7464], ["O", 0.2263, 0.9838, 0.5899], ["O", 0.9303, 0.7882, 0.5839], ["O", 0.7232, 0.4792, 0.7559], ["O", 0.3734, 0.3967, 0.963], ["Mg", 0.3301, 0.1473, 0.8962], ["Mg", 0.684, 0.5948, 0.9216], ["Ti", 0.484, 0.1877, 0.6393], ["O", 0.7849, 0.6929, 0.8271], ["Ti", 0.4178, 0.6266, 0.6999], ["Ti", 0.613, 0.131, 0.9214], ["O", 0.3994, 0.4046, 0.4963], ["O", 0.1595, 0.508, 0.7927], ["O", 0.4017, 0.9284, 0.7754], ["O", 0.5973, 0.3213, 0.7337], ["Ti", 0.5915, 0.165, 0.7361], ["O", 0.9003, 0.862, 0.5013], ["Ti", 0.1454, 0.1839, 0.7884], ["O", 0.8367, 0.3705, 0.9867], ["O", 0.3113, 0.4758, 0.8537], ["O", 0.6356, 0.909, 0.798], ["Ti", 0.3837, 0.0392, 0.7257]]}, "structure_after_r2scan": {"lattice_angstrom": [[12.012, 0.0, 0.0], [0.0, 12.012, 0.0], [0.0, 0.0, 31.839]], "sites_fractional": [["In", 0.0003, 0.9728, 0.4767], ["In", 0.2579, 0.2794, 0.4759], ["In", 0.0012, 0.4917, 0.4599], ["In", 0.2062, 0.7077, 0.4925], ["In", 0.5238, 0.0425, 0.4786], ["In", 0.7694, 0.2505, 0.4691], ["In", 0.5012, 0.4905, 0.4608], ["In", 0.7577, 0.7987, 0.468], ["P", 0.1312, 0.3707, 0.4193], ["As", 0.3743, 0.1344, 0.4289], ["P", 0.1375, 0.8623, 0.4319], ["As", 0.3635, 0.6361, 0.4291], ["P", 0.6351, 0.3676, 0.4218], ["As", 0.8892, 0.1125, 0.4257], ["P", 0.6156, 0.898, 0.4254], ["As", 0.8622, 0.6356, 0.4244], ["In", 0.0042, 0.2462, 0.3763], ["In", 0.248, 0.9983, 0.3816], ["In", 0.007, 0.7522, 0.3798], ["In", 0.252, 0.5073, 0.377], ["In", 0.5032, 0.2475, 0.3775], ["In", 0.7486, 0.0039, 0.3767], ["In", 0.5007, 0.7515, 0.3799], ["In", 0.7458, 0.503, 0.3766], ["P", 0.125, 0.125, 0.3301], ["As", 0.375, 0.375, 0.3301], ["P", 0.125, 0.625, 0.3301], ["As", 0.375, 0.875, 0.3301], ["P", 0.625, 0.125, 0.3301], ["As", 0.875, 0.375, 0.3301], ["P", 0.625, 0.625, 0.3301], ["As", 0.875, 0.875, 0.3301], ["In", 0.004, 0.0, 0.2829], ["In", 0.246, 0.25, 0.2829], ["In", 0.004, 0.5, 0.2829], ["In", 0.246, 0.75, 0.2829], ["In", 0.504, 0.0, 0.2829], ["In", 0.746, 0.25, 0.2829], ["In", 0.504, 0.5, 0.2829], ["In", 0.746, 0.75, 0.2829], ["P", 0.125, 0.375, 0.2358], ["As", 0.375, 0.125, 0.2358], ["P", 0.125, 0.875, 0.2358], ["As", 0.375, 0.625, 0.2358], ["P", 0.625, 0.375, 0.2358], ["As", 0.875, 0.125, 0.2358], ["P", 0.625, 0.875, 0.2358], ["As", 0.875, 0.625, 0.2358], ["In", 0.004, 0.25, 0.1886], ["In", 0.246, 0.0, 0.1886], ["In", 0.004, 0.75, 0.1886], ["In", 0.246, 0.5, 0.1886], ["In", 0.504, 0.25, 0.1886], ["In", 0.746, 0.0, 0.1886], ["In", 0.504, 0.75, 0.1886], ["In", 0.746, 0.5, 0.1886], ["P", 0.125, 0.125, 0.1415], ["As", 0.375, 0.375, 0.1415], ["P", 0.125, 0.625, 0.1415], ["As", 0.375, 0.875, 0.1415], ["P", 0.625, 0.125, 0.1415], ["As", 0.875, 0.375, 0.1415], ["P", 0.625, 0.625, 0.1415], ["As", 0.875, 0.875, 0.1415], ["In", 0.0074, 0.9987, 0.096], ["In", 0.2463, 0.2457, 0.0935], ["In", 0.0027, 0.5067, 0.0945], ["In", 0.2536, 0.7411, 0.0942], ["In", 0.5021, 0.0007, 0.0906], ["In", 0.7427, 0.2451, 0.0934], ["In", 0.4986, 0.5035, 0.0935], ["In", 0.7472, 0.7508, 0.0941], ["P", 0.131, 0.3852, 0.0458], ["As", 0.3557, 0.1146, 0.0407], ["P", 0.1257, 0.8682, 0.0514], ["As", 0.3958, 0.6444, 0.0413], ["P", 0.6015, 0.3574, 0.048], ["As", 0.8796, 0.1191, 0.0471], ["P", 0.6407, 0.883, 0.045], ["As", 0.8759, 0.6285, 0.0458], ["In", 0.9738, 0.2853, 0.0093], ["In", 0.2365, 0.9653, 0.992], ["In", 0.9959, 0.7721, 0.9984], ["In", 0.2846, 0.4887, 0.0046], ["In", 0.4579, 0.2666, 0.9947], ["In", 0.7683, 0.9965, 0.9919], ["In", 0.5699, 0.7497, 0.9884], ["In", 0.7315, 0.4922, 0.0125], ["O", 0.9293, 0.9892, 0.5963], ["Mg", 0.4447, 0.6471, 0.5779], ["Ti", 0.9696, 0.7258, 0.6321], ["O", 0.1811, 0.2383, 0.8965], ["O", 0.7553, 0.435, 0.9125], ["O", 0.0645, 0.2062, 0.7417], ["Mg", 0.9363, 0.9387, 0.6679], ["O", 0.4286, 0.5938, 0.6367], ["O", 0.0547, 0.0328, 0.5366], ["O", 0.468, 0.1462, 0.7825], ["O", 0.1013, 0.6524, 0.8728], ["O", 0.7534, 0.8598, 0.8642], ["O", 0.7886, 0.0067, 0.6683], ["Ti", 0.0768, 0.9116, 0.5761], ["Ti", 0.1697, 0.6041, 0.6732], ["Ti", 0.033, 0.9516, 0.8626], ["Mg", 0.791, 0.8873, 0.5704], ["Ti", 0.2958, 0.5213, 0.7968], ["O", 0.2433, 0.4288, 0.5951], ["Ti", 0.7437, 0.2395, 0.6521], ["Ti", 0.7349, 0.8032, 0.8049], ["O", 0.0615, 0.6548, 0.9534], ["O", 0.2542, 0.2603, 0.8074], ["Ti", 0.6513, 0.9716, 0.6644], ["O", 0.2765, 0.4878, 0.6763], ["O", 0.6912, 0.7892, 0.5306], ["Mg", 0.3078, 0.7681, 0.7558], ["Ti", 0.6946, 0.3186, 0.7797], ["O", 0.6563, 0.7216, 0.7595], ["Ti", 0.2549, 0.9683, 0.8091], ["O", 0.51, 0.0177, 0.6282], ["O", 0.6558, 0.8336, 0.6953], ["O", 0.4514, 0.7516, 0.7187], ["O", 0.1334, 0.0546, 0.827], ["Mg", 0.9909, 0.564, 0.9044], ["O", 0.8468, 0.6432, 0.9138], ["Ti", 0.7923, 0.5479, 0.7928], ["O", 0.4407, 0.8088, 0.5988], ["O", 0.1677, 0.8613, 0.8608], ["O", 0.9993, 0.4333, 0.7271], ["O", 0.6549, 0.2607, 0.9005], ["O", 0.9472, 0.3913, 0.5759], ["O", 0.8513, 0.2561, 0.691], ["Ti", 0.9462, 0.2951, 0.733], ["O", 0.9578, 0.9372, 0.8149], ["Mg", 0.4002, 0.4188, 0.8984], ["O", 0.969, 0.2536, 0.9456], ["Mg", 0.1719, 0.3667, 0.8502], ["O", 0.4781, 0.9689, 0.5337], ["O", 0.589, 0.5875, 0.5026], ["O", 0.1116, 0.8757, 0.9572], ["O", 0.2977, 0.0011, 0.932], ["Ti", 0.9227, 0.3592, 0.8372], ["Ti", 0.8417, 0.4251, 0.5411], ["O", 0.0865, 0.1988, 0.5874], ["Mg", 0.957, 0.7077, 0.5293], ["Ti", 0.3668, 0.4507, 0.6284], ["Ti", 0.0246, 0.5594, 0.7599], ["O", 0.9332, 0.5044, 0.8087], ["Ti", 0.151, 0.7261, 0.8269], ["O", 0.7103, 0.354, 0.5502], ["O", 0.6285, 0.148, 0.6745], ["O", 0.0277, 0.7041, 0.7922], ["O", 0.5428, 0.9926, 0.7199], ["Ti", 0.1282, 0.7613, 0.9188], ["O", 0.6633, 0.7638, 0.9266], ["O", 0.1724, 0.8484, 0.7806], ["O", 0.4494, 0.3355, 0.6497], ["O", 0.4194, 0.1658, 0.6989], ["Ti", 0.8314, 0.7883, 0.9137], ["O", 0.1064, 0.7991, 0.5415], ["Mg", 0.6218, 0.7174, 0.64], ["O", 0.7588, 0.4167, 0.8298], ["Mg", 0.4333, 0.3571, 0.7153], ["O", 0.4103, 0.2685, 0.8679], ["Ti", 0.31, 0.4635, 0.5397], ["Ti", 0.695, 0.1637, 0.5574], ["O", 0.483, 0.8479, 0.8783], ["O", 0.6469, 0.9753, 0.943], ["O", 0.869, 0.2617, 0.8778], ["O", 0.4376, 0.8469, 0.9657], ["O", 0.7434, 0.1578, 0.9564], ["Mg", 0.6544, 0.4704, 0.6963], ["O", 0.8373, 0.8253, 0.7636], ["O", 0.0624, 0.6144, 0.4979], ["O", 0.7039, 0.6219, 0.6798], ["O", 0.0092, 0.9341, 0.7225], ["O", 0.3495, 0.0206, 0.8486], ["Ti", 0.6824, 0.6401, 0.5402], ["O", 0.263, 0.7168, 0.6663], ["O", 0.3364, 0.1637, 0.6093], ["O", 0.248, 0.0709, 0.7625], ["Mg", 0.3041, 0.859, 0.6352], ["O", 0.18, 0.3929, 0.5206], ["O", 0.6121, 0.6251, 0.5893], ["O", 0.8143, 0.1865, 0.6048], ["O", 0.579, 0.3253, 0.8188], ["O", 0.2782, 0.7456, 0.9204], ["Ti", 0.775, 0.7146, 0.7146], ["Ti", 0.6449, 0.389, 0.8709], ["Ti", 0.2199, 0.1194, 0.5745], ["O", 0.0642, 0.6059, 0.6314], ["O", 0.6929, 0.1614, 0.7692], ["O", 0.8523, 0.1592, 0.5291], ["O", 0.2902, 0.6786, 0.8139], ["O", 0.0847, 0.6431, 0.7175], ["O", 0.3895, 0.3991, 0.7751], ["Ti", 0.9988, 0.8576, 0.7675], ["O", 0.5896, 0.0432, 0.8721], ["Ti", 0.5574, 0.8408, 0.7428], ["O", 0.3167, 0.9509, 0.6864], ["Ti", 0.8048, 0.293, 0.9326], ["Mg", 0.5913, 0.384, 0.5926], ["O", 0.8276, 0.581, 0.5349], ["O", 0.972, 0.8313, 0.8933], ["Ti", 0.3686, 0.8674, 0.9175], ["O", 0.6865, 0.3761, 0.646], ["Ti", 0.6206, 0.8924, 0.8939], ["O", 0.0036, 0.0693, 0.8959], ["Mg", 0.4971, 0.0048, 0.8206], ["O", 0.5795, 0.2149, 0.5957], ["O", 0.8789, 0.7732, 0.6756], ["O", 0.6627, 0.8649, 0.6163], ["Ti", 0.944, 0.1304, 0.5727], ["Ti", 0.0331, 0.2168, 0.8947], ["O", 0.0585, 0.8481, 0.6326], ["O", 0.3144, 0.6168, 0.5357], ["Mg", 0.1025, 0.3641, 0.5745], ["O", 0.6831, 0.0191, 0.5646], ["O", 0.26, 0.1594, 0.5248], ["O", 0.4991, 0.5083, 0.7079], ["O", 0.863, 0.2967, 0.781], ["O", 0.8832, 0.3807, 0.4875], ["O", 0.8639, 0.6133, 0.7453], ["O", 0.4451, 0.458, 0.5747], ["Ti", 0.5347, 0.9236, 0.5825], ["O", 0.5502, 0.491, 0.8891], ["O", 0.4781, 0.1622, 0.9428], ["Ti", 0.4178, 0.2766, 0.8113], ["O", 0.8562, 0.852, 0.9676], ["O", 0.0223, 0.4166, 0.8781], ["O", 0.6376, 0.1653, 0.5014], ["O", 0.6274, 0.5896, 0.9769], ["O", 0.043, 0.2583, 0.8284], ["O", 0.3073, 0.6029, 0.7425], ["O", 0.215, 0.9657, 0.5922], ["O", 0.8957, 0.7554, 0.585], ["O", 0.7142, 0.4593, 0.7539], ["O", 0.3697, 0.3929, 0.9612], ["Mg", 0.3247, 0.1397, 0.8955], ["Mg", 0.6813, 0.5893, 0.9188], ["Ti", 0.4663, 0.1733, 0.6373], ["O", 0.7486, 0.6603, 0.8274], ["Ti", 0.4008, 0.6117, 0.697], ["Ti", 0.6101, 0.1227, 0.9211], ["O", 0.3857, 0.3953, 0.4946], ["O", 0.1487, 0.496, 0.7906], ["O", 0.3914, 0.914, 0.773], ["O", 0.5864, 0.3073, 0.7321], ["Ti", 0.5788, 0.1534, 0.7345], ["O", 0.8921, 0.8559, 0.5038], ["Ti", 0.1433, 0.174, 0.7893], ["O", 0.8331, 0.3699, 0.985], ["O", 0.3037, 0.4674, 0.8513], ["O", 0.61, 0.8957, 0.7969], ["Ti", 0.3693, 0.0296, 0.7258]]}, "definitions": "The barrier for holes is the channel's valence edge less the insulator's, and that for electrons is the insulator's conduction edge less the channel's. By our own rule, the glass's valence edge passes over one filled level for every 20 anions, which in oxides usually puts it 0.2 to 0.7 eV under the highest, and with nitrogen can put it further. Its conduction edge passes over up to as many empty levels that are spread over fewer than ten atoms.", "run_times": ["r²SCAN and HSE06 on the channel's crystal in our DFT code (8 atoms): 118 s on 16 vCPUs (AMD EPYC).", "melt, quench and vibrations of the glass with PET-MAD, 6 runs (108 atoms): 1,388 to 2,891 s each on 4 vCPUs (AMD EPYC, Intel Xeon).", "r²SCAN relaxation of the glass in our DFT code, 6 runs (108 atoms): 123 to 564 s each on 16 vCPUs (AMD EPYC).", "levels of the glass in our DFT code, once with HSE06 and twice with dielectric-dependent PBE0, 6 runs (108 atoms): 455 to 733 s each on 16 vCPUs (AMD EPYC, Intel Xeon).", "melt and quench of the insulator on the channel with PET-MAD, 10 runs (254 atoms): 602 to 1,450 s each on 16 vCPUs (AMD EPYC, Intel Xeon).", "r²SCAN relaxation of the stack in our DFT code, 10 runs (254 atoms): 423 to 854 s each on 16 vCPUs (AMD EPYC, Intel Xeon)."]}